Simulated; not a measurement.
{"formula": "CaInAlS4", "space_group": "Cmcm", "property": "surface energy and band edges", "of": {"face": "(1 1 0)", "termination": "half a plane of Ca, with 2 S at 1.53 Å beneath it as cut"}, "method": {"name": "r²SCAN on a slab", "program": "dft"}, "notes": ["The cut leaves half of one plane on each side, and a face that ends in a whole plane can have very different values.", "The cut breaks 11.2 Ca–S (2.81 to 2.82 Å) bonds per nm², for the two new faces together.", "The slab is bare and stoichiometric. A learned potential (PET-OMat) chose its cut and starting positions, from which r²SCAN relaxed it, with its middle held.", "The remaining notes are on the crystal's structure and ground state.", "The gap in r²SCAN is typically 20 to 30% too narrow, by our tests."], "caution": "Some of these results are doubtful; see the notes after them.", "values": {"surface_energy_J_per_m2": null, "ionisation_energy_eV": null, "electron_affinity_eV": null}, "structure": {"cell": {"a": 7.555, "b": 11.586, "c": 7.733}, "sites": [["Ca", "4a", 0, 0, 0], ["In", "4c", 0, 0.3543, 0.25], ["Al", "4c", 0, 0.6413, 0.25], ["S", "8f", 0, 0.242, 0.5186], ["S", "8g", 0.2287, 0.5123, 0.25]], "relaxed_in": "r²SCAN", "starting_structure": "a calculated one from the Alexandria database", "slab": {"atoms": 42, "thickness_A": 19.0, "surface_cell": {"a": 6.92, "b": 7.73, "gamma": 90.0}}}, "ground_state": {"method": "r²SCAN", "program": "dft", "energy_above_hull_meV_per_atom": 35, "magnetic_order": "none"}, "notes_on_the_results": {"notes": ["More than 3.5 Å below the face, neighbouring atoms move 0.5 Å against each other as the slab relaxes, so it may no longer be a piece of this crystal. So its figures are unreliable, and none is given as a value."], "on_the_method": {"known_error": "None applies, since it gives no value."}}, "run_times": {"this_property": ["The learned potential PET-OMat, first guess at the structure, which DFT may not use (14 atoms): 12 s on 4 vCPUs (Intel Xeon).", "The learned potential PET-OMat, screening and relaxations of candidate slabs, 3 runs (at most 128 atoms): from 73 s (1 face) to 8.6 min (13 faces) on 16 vCPUs (AMD EPYC), summing to 12 min.", "r²SCAN relaxation in a fixed cell, 8 runs (cell with vacuum): from 15 s (42 atoms, 9 k-points, 6 steps) to 51 s (84 atoms, 6 k-points, 7 steps) on 16 vCPUs, summing to 3.5 min.", "r²SCAN single point, 8 runs: from 9 s (14 atoms, 36 k-points) to 46 s (28 atoms, 9 k-points, cell with vacuum) on 4 vCPUs, summing to 3.5 min.", "r²SCAN single point, 6 runs (cell with vacuum): from 8 s (56 atoms, 2 k-points) to 32 s (84 atoms, 6 k-points) on 16 vCPUs (AMD EPYC), summing to 1.7 min.", "r²SCAN single point with band energies, 4 runs (cell with vacuum): from 27 s (42 atoms, 9 k-points, bands at 16 k-points) to 99 s (84 atoms, 6 k-points, bands at 17 k-points) on 16 vCPUs, summing to 3.3 min.", "r²SCAN single point with band energies, 2 runs (14 atoms, bands at 1 k-point): 9 s (36 k-points) and 9 s (3×3×3 k-mesh) on 4 vCPUs (Intel Xeon).", "HSE06 single point, 4 runs: from 14 s (14 atoms, 36 k-points) to 56 s (56 atoms, 2 k-points, cell with vacuum) on 16 vCPUs, summing to 2.2 min.", "Together these used 6.3 vCPU-hours.", "These runs were for 4 cuts of its faces together."]}}